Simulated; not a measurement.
{"series": "Ions by the loss of X from TiCpX, in the gas", "what_changes": "the ligand X", "about": "These values are gathered from the members' own records, and the series may have further members that aren't given here. A pair of members is compared in the methods that have both. The methods disagree on it if two put it in opposite orders, each by more than any stated margin, and it's otherwise too close to tell if one is within that margin. Signs are counted likewise. A percentage is null where the mean size is within the margin. Agreement between methods doesn't show that they're right.", "quantities": [{"quantity": "the threshold at 0 K of dissociative attachment, with the electron on what is lost, in eV", "methods_and_checks": ["A threshold is the least energy that an electron has to bring for the parts at rest, with no barrier or resonance calculated, and a negative one means that the step gives out energy. Single points in PySCF, in a triple-zeta basis with diffuse functions (quadruple zeta for CCSD(T)), on ωB97X-D3(BJ) structures, with a shared spin–orbit shift and, unless the value is vertical, zero-point energy. A member may never have been made. Each ion has the lowest form that any start reached. Other isomers weren't searched for, and may lie lower. Thresholds of attachment aren't checked against measurements."], "members": [{"member": "e⁻ + TiCp2 → TiCp + Cp⁻ (X = Cp)", "note": "The doublet of TiCp lies too close to its quartet to be sure of its spin.", "ωB97M-V": 3.09, "PBE0-D3(BJ)": 3.0, "r²SCAN-D4": 2.99, "B2GP-PLYP-D3(BJ)": 3.06}, {"member": "e⁻ + TiCpH → TiCp + H⁻ (X = H)", "note": "The doublet of TiCp lies too close to its quartet to be sure of its spin.", "ωB97M-V": 2.49, "PBE0-D3(BJ)": 2.45, "r²SCAN-D4": 2.4, "B2GP-PLYP-D3(BJ)": 2.6, "CCSD(T)": 2.48}, {"member": "e⁻ + TiCpMe → TiCp + CH3⁻ (X = Me)", "note": "The doublet of TiCp lies too close to its quartet to be sure of its spin.", "ωB97M-V": 3.0, "PBE0-D3(BJ)": 2.98, "r²SCAN-D4": 2.94, "B2GP-PLYP-D3(BJ)": 3.0, "CCSD(T)": 3.0}, {"member": "e⁻ + TiCpF → TiCp + F⁻ (X = F)", "note": "The doublet of TiCp lies too close to its quartet to be sure of its spin.", "ωB97M-V": 3.42, "PBE0-D3(BJ)": 3.38, "r²SCAN-D4": 3.5, "B2GP-PLYP-D3(BJ)": 3.38, "CCSD(T)": 3.45}, {"member": "e⁻ + TiCpCl → TiCp + Cl⁻ (X = Cl)", "note": "The doublet of TiCp lies too close to its quartet to be sure of its spin.", "ωB97M-V": 1.96, "PBE0-D3(BJ)": 1.92, "r²SCAN-D4": 1.95, "B2GP-PLYP-D3(BJ)": 1.98, "CCSD(T)": 1.99}, {"member": "e⁻ + TiCpBr → TiCp + Br⁻ (X = Br)", "note": "The doublet of TiCp lies too close to its quartet to be sure of its spin.", "ωB97M-V": 1.62, "PBE0-D3(BJ)": 1.58, "r²SCAN-D4": 1.59, "B2GP-PLYP-D3(BJ)": 1.67, "CCSD(T)": 1.63}, {"member": "e⁻ + TiCp(NH2) → TiCp + NH2⁻ (X = NH2, amido)", "note": "The doublet of TiCp lies too close to its quartet to be sure of its spin.", "ωB97M-V": 3.6, "PBE0-D3(BJ)": 3.6, "r²SCAN-D4": 3.63, "B2GP-PLYP-D3(BJ)": 3.6, "CCSD(T)": 3.62}, {"member": "e⁻ + TiCp(NMe2) → TiCp + NMe2⁻ (X = NMe2, dimethylamido)", "note": "The doublet of TiCp lies too close to its quartet to be sure of its spin.", "ωB97M-V": 3.21, "PBE0-D3(BJ)": 3.17, "r²SCAN-D4": 3.2, "B2GP-PLYP-D3(BJ)": 3.24, "CCSD(T)": 3.33}, {"member": "e⁻ + TiCp(OH) → TiCp + OH⁻ (X = OH, hydroxo)", "note": "The doublet of TiCp lies too close to its quartet to be sure of its spin.", "ωB97M-V": 3.81, "PBE0-D3(BJ)": 3.78, "r²SCAN-D4": 3.85, "B2GP-PLYP-D3(BJ)": 3.79, "CCSD(T)": 3.84}, {"member": "e⁻ + TiCp(OMe) → TiCp + OCH3⁻ (X = OMe, methoxo)", "note": "The doublet of TiCp lies too close to its quartet to be sure of its spin.", "ωB97M-V": 3.52, "PBE0-D3(BJ)": 3.46, "r²SCAN-D4": 3.53, "B2GP-PLYP-D3(BJ)": 3.59, "CCSD(T)": 3.65}], "agreement": {"margin": 0.05, "all methods": {"on_each_member's_sign": {"agree": 10, "disagree": 0}, "on_each_pair's_order": {"agree": 42, "disagree": 0, "too_close_to_tell": 3}}, "PBE0-D3(BJ) against ωB97M-V": {"on_each_member's_sign": {"agree": 10, "disagree": 0}, "on_each_pair's_order": {"agree": 44, "disagree": 0, "too_close_to_tell": 1}, "mean_difference": -0.04, "mean_absolute_difference_as_percent_of_the_mean_size": 1.3, "mean_absolute_difference_in_changes_between_members_as_percent_of_their_mean_size": 3.0}, "r²SCAN-D4 against ωB97M-V": {"on_each_member's_sign": {"agree": 10, "disagree": 0}, "on_each_pair's_order": {"agree": 43, "disagree": 0, "too_close_to_tell": 2}, "mean_difference": -0.014, "mean_absolute_difference_as_percent_of_the_mean_size": 1.5, "mean_absolute_difference_in_changes_between_members_as_percent_of_their_mean_size": 8.2}, "B2GP-PLYP-D3(BJ) against ωB97M-V": {"on_each_member's_sign": {"agree": 10, "disagree": 0}, "on_each_pair's_order": {"agree": 44, "disagree": 0, "too_close_to_tell": 1}, "mean_difference": 0.019, "mean_absolute_difference_as_percent_of_the_mean_size": 1.2, "mean_absolute_difference_in_changes_between_members_as_percent_of_their_mean_size": 6.7}, "CCSD(T) against ωB97M-V": {"on_each_member's_sign": {"agree": 9, "disagree": 0}, "on_each_pair's_order": {"agree": 35, "disagree": 0, "too_close_to_tell": 1}, "mean_difference": 0.04, "mean_absolute_difference_as_percent_of_the_mean_size": 1.4, "mean_absolute_difference_in_changes_between_members_as_percent_of_their_mean_size": 6.0}}}, {"quantity": "the threshold at 0 K of dissociative ionisation, in eV", "methods_and_checks": ["A threshold is the least energy that an electron has to bring for the parts at rest, with no barrier or resonance calculated, and a negative one means that the step gives out energy. Single points in PySCF, in a triple-zeta basis with diffuse functions (quadruple zeta for CCSD(T)), on ωB97X-D3(BJ) structures, with a shared spin–orbit shift and, unless the value is vertical, zero-point energy. A member may never have been made. Each ion has the lowest form that any start reached. Other isomers weren't searched for, and may lie lower. The check that follows covers only the members that are marked as within it. On 16 measured thresholds of dissociative ionisation (of halomethanes, three hydrides and three carbonyls), ωB97M-V is off by a mean of 0.25 eV (2.1%), which passes the limit of 3% that was set beforehand, as do its trends."], "members": [{"member": "e⁻ + TiCp2 → TiCp⁺ + Cp + 2 e⁻ (X = Cp)", "ωB97M-V": 10.28, "PBE0-D3(BJ)": 10.23, "r²SCAN-D4": 10.21, "B2GP-PLYP-D3(BJ)": 10.42}, {"member": "e⁻ + TiCpH → TiCp⁺ + H + 2 e⁻ (X = H)", "ωB97M-V": 8.67, "PBE0-D3(BJ)": 8.53, "r²SCAN-D4": 8.61, "B2GP-PLYP-D3(BJ)": 8.63, "CCSD(T)": 8.78}, {"member": "e⁻ + TiCpMe → TiCp⁺ + CH3 + 2 e⁻ (X = Me)", "ωB97M-V": 8.46, "PBE0-D3(BJ)": 8.41, "r²SCAN-D4": 8.34, "B2GP-PLYP-D3(BJ)": 8.47, "CCSD(T)": 8.63}, {"member": "e⁻ + TiCpF → TiCp⁺ + F + 2 e⁻ (X = F)", "ωB97M-V": 12.16, "PBE0-D3(BJ)": 12.1, "r²SCAN-D4": 12.32, "B2GP-PLYP-D3(BJ)": 12.26, "CCSD(T)": 12.38}, {"member": "e⁻ + TiCpCl → TiCp⁺ + Cl + 2 e⁻ (X = Cl)", "ωB97M-V": 10.95, "PBE0-D3(BJ)": 10.94, "r²SCAN-D4": 11.05, "B2GP-PLYP-D3(BJ)": 11.02, "CCSD(T)": 11.09}, {"member": "e⁻ + TiCpBr → TiCp⁺ + Br + 2 e⁻ (X = Br)", "ωB97M-V": 10.26, "PBE0-D3(BJ)": 10.34, "r²SCAN-D4": 10.45, "B2GP-PLYP-D3(BJ)": 10.42, "CCSD(T)": 10.47}, {"member": "e⁻ + TiCp(NH2) → TiCp⁺ + NH2 + 2 e⁻ (X = NH2, amido)", "ωB97M-V": 9.69, "PBE0-D3(BJ)": 9.64, "r²SCAN-D4": 9.7, "B2GP-PLYP-D3(BJ)": 9.77, "CCSD(T)": 9.92}, {"member": "e⁻ + TiCp(NMe2) → TiCp⁺ + NMe2 + 2 e⁻ (X = NMe2, dimethylamido)", "ωB97M-V": 9.08, "PBE0-D3(BJ)": 9.07, "r²SCAN-D4": 9.13, "B2GP-PLYP-D3(BJ)": 9.22, "CCSD(T)": 9.42}, {"member": "e⁻ + TiCp(OH) → TiCp⁺ + OH + 2 e⁻ (X = OH, hydroxo)", "ωB97M-V": 10.93, "PBE0-D3(BJ)": 10.86, "r²SCAN-D4": 10.99, "B2GP-PLYP-D3(BJ)": 11.05, "CCSD(T)": 11.2}, {"member": "e⁻ + TiCp(OMe) → TiCp⁺ + OCH3 + 2 e⁻ (X = OMe, methoxo)", "note": "ωB97M-V is 0.37 eV from CCSD(T) for this value, so the main value is unsure.", "ωB97M-V": 10.4, "PBE0-D3(BJ)": 10.33, "r²SCAN-D4": 10.45, "B2GP-PLYP-D3(BJ)": 10.61, "CCSD(T)": 10.77}], "agreement": {"margin": 0.05, "all methods": {"on_each_member's_sign": {"agree": 10, "disagree": 0}, "on_each_pair's_order": {"agree": 42, "disagree": 1, "too_close_to_tell": 2}}, "PBE0-D3(BJ) against ωB97M-V": {"on_each_member's_sign": {"agree": 10, "disagree": 0}, "on_each_pair's_order": {"agree": 42, "disagree": 0, "too_close_to_tell": 3}, "mean_difference": -0.043, "mean_absolute_difference_as_percent_of_the_mean_size": 0.6, "mean_absolute_difference_in_changes_between_members_as_percent_of_their_mean_size": 4.5}, "r²SCAN-D4 against ωB97M-V": {"on_each_member's_sign": {"agree": 10, "disagree": 0}, "on_each_pair's_order": {"agree": 42, "disagree": 0, "too_close_to_tell": 3}, "mean_difference": 0.037, "mean_absolute_difference_as_percent_of_the_mean_size": 0.9, "mean_absolute_difference_in_changes_between_members_as_percent_of_their_mean_size": 8.8}, "B2GP-PLYP-D3(BJ) against ωB97M-V": {"on_each_member's_sign": {"agree": 10, "disagree": 0}, "on_each_pair's_order": {"agree": 43, "disagree": 0, "too_close_to_tell": 2}, "mean_difference": 0.099, "mean_absolute_difference_as_percent_of_the_mean_size": 1.1, "mean_absolute_difference_in_changes_between_members_as_percent_of_their_mean_size": 6.3}, "CCSD(T) against ωB97M-V": {"on_each_member's_sign": {"agree": 9, "disagree": 0}, "on_each_pair's_order": {"agree": 35, "disagree": 0, "too_close_to_tell": 1}, "mean_difference": 0.229, "mean_absolute_difference_as_percent_of_the_mean_size": 2.3, "mean_absolute_difference_in_changes_between_members_as_percent_of_their_mean_size": 7.1}}}, {"quantity": "the threshold at 0 K of dissociative attachment, with the electron on what remains, in eV", "methods_and_checks": ["A threshold is the least energy that an electron has to bring for the parts at rest, with no barrier or resonance calculated, and a negative one means that the step gives out energy. Single points in PySCF, in a triple-zeta basis with diffuse functions (quadruple zeta for CCSD(T)), on ωB97X-D3(BJ) structures, with a shared spin–orbit shift and, unless the value is vertical, zero-point energy. A member may never have been made. Each ion has the lowest form that any start reached. Other isomers weren't searched for, and may lie lower. Thresholds of attachment aren't checked against measurements."], "members": [{"member": "e⁻ + TiCp2 → TiCp⁻ + Cp (X = Cp)", "note": "The methods disagree on the spin of TiCp⁻: the quintet is lower in PBE0-D3(BJ) and r²SCAN-D4, by up to 0.15 eV. The relaxed TiCp⁻ is taken as the triplet in every method. In r²SCAN-D4, TiCp⁻ slid away from the electronic state that it started in.", "ωB97M-V": 4.33, "PBE0-D3(BJ)": 4.4, "r²SCAN-D4": 4.3, "B2GP-PLYP-D3(BJ)": 4.46}, {"member": "e⁻ + TiCpH → TiCp⁻ + H (X = H)", "note": "The methods disagree on the spin of TiCp⁻: the quintet is lower in PBE0-D3(BJ) and r²SCAN-D4, by up to 0.15 eV. The relaxed TiCp⁻ is taken as the triplet in every method. In r²SCAN-D4, TiCp⁻ slid away from the electronic state that it started in.", "ωB97M-V": 2.72, "PBE0-D3(BJ)": 2.7, "r²SCAN-D4": 2.69, "B2GP-PLYP-D3(BJ)": 2.67, "CCSD(T)": 2.61}, {"member": "e⁻ + TiCpMe → TiCp⁻ + CH3 (X = Me)", "note": "The methods disagree on the spin of TiCp⁻: the quintet is lower in PBE0-D3(BJ) and r²SCAN-D4, by up to 0.15 eV. The relaxed TiCp⁻ is taken as the triplet in every method. In r²SCAN-D4, TiCp⁻ slid away from the electronic state that it started in.", "ωB97M-V": 2.51, "PBE0-D3(BJ)": 2.57, "r²SCAN-D4": 2.42, "B2GP-PLYP-D3(BJ)": 2.51, "CCSD(T)": 2.46}, {"member": "e⁻ + TiCpF → TiCp⁻ + F (X = F)", "note": "The methods disagree on the spin of TiCp⁻: the quintet is lower in PBE0-D3(BJ) and r²SCAN-D4, by up to 0.15 eV. The relaxed TiCp⁻ is taken as the triplet in every method. In r²SCAN-D4, TiCp⁻ slid away from the electronic state that it started in.", "ωB97M-V": 6.21, "PBE0-D3(BJ)": 6.27, "r²SCAN-D4": 6.4, "B2GP-PLYP-D3(BJ)": 6.3, "CCSD(T)": 6.21}, {"member": "e⁻ + TiCpCl → TiCp⁻ + Cl (X = Cl)", "note": "The methods disagree on the spin of TiCp⁻: the quintet is lower in PBE0-D3(BJ) and r²SCAN-D4, by up to 0.15 eV. The relaxed TiCp⁻ is taken as the triplet in every method. In r²SCAN-D4, TiCp⁻ slid away from the electronic state that it started in.", "ωB97M-V": 5.0, "PBE0-D3(BJ)": 5.11, "r²SCAN-D4": 5.14, "B2GP-PLYP-D3(BJ)": 5.05, "CCSD(T)": 4.92}, {"member": "e⁻ + TiCpBr → TiCp⁻ + Br (X = Br)", "note": "The methods disagree on the spin of TiCp⁻: the quintet is lower in PBE0-D3(BJ) and r²SCAN-D4, by up to 0.15 eV. The relaxed TiCp⁻ is taken as the triplet in every method. In r²SCAN-D4, TiCp⁻ slid away from the electronic state that it started in.", "ωB97M-V": 4.31, "PBE0-D3(BJ)": 4.51, "r²SCAN-D4": 4.54, "B2GP-PLYP-D3(BJ)": 4.46, "CCSD(T)": 4.3}, {"member": "e⁻ + TiCp(NH2) → TiCp⁻ + NH2 (X = NH2, amido)", "note": "The methods disagree on the spin of TiCp⁻: the quintet is lower in PBE0-D3(BJ) and r²SCAN-D4, by up to 0.15 eV. The relaxed TiCp⁻ is taken as the triplet in every method. In r²SCAN-D4, TiCp⁻ slid away from the electronic state that it started in.", "ωB97M-V": 3.74, "PBE0-D3(BJ)": 3.81, "r²SCAN-D4": 3.78, "B2GP-PLYP-D3(BJ)": 3.81, "CCSD(T)": 3.75}, {"member": "e⁻ + TiCp(NMe2) → TiCp⁻ + NMe2 (X = NMe2, dimethylamido)", "note": "The methods disagree on the spin of TiCp⁻: the quintet is lower in PBE0-D3(BJ) and r²SCAN-D4, by up to 0.15 eV. The relaxed TiCp⁻ is taken as the triplet in every method. In r²SCAN-D4, TiCp⁻ slid away from the electronic state that it started in.", "ωB97M-V": 3.13, "PBE0-D3(BJ)": 3.24, "r²SCAN-D4": 3.21, "B2GP-PLYP-D3(BJ)": 3.26, "CCSD(T)": 3.25}, {"member": "e⁻ + TiCp(OH) → TiCp⁻ + OH (X = OH, hydroxo)", "note": "The methods disagree on the spin of TiCp⁻: the quintet is lower in PBE0-D3(BJ) and r²SCAN-D4, by up to 0.15 eV. The relaxed TiCp⁻ is taken as the triplet in every method. In r²SCAN-D4, TiCp⁻ slid away from the electronic state that it started in.", "ωB97M-V": 4.98, "PBE0-D3(BJ)": 5.02, "r²SCAN-D4": 5.08, "B2GP-PLYP-D3(BJ)": 5.09, "CCSD(T)": 5.03}, {"member": "e⁻ + TiCp(OMe) → TiCp⁻ + OCH3 (X = OMe, methoxo)", "note": "The methods disagree on the spin of TiCp⁻: the quintet is lower in PBE0-D3(BJ) and r²SCAN-D4, by up to 0.15 eV. The relaxed TiCp⁻ is taken as the triplet in every method. In r²SCAN-D4, TiCp⁻ slid away from the electronic state that it started in.", "ωB97M-V": 4.45, "PBE0-D3(BJ)": 4.5, "r²SCAN-D4": 4.53, "B2GP-PLYP-D3(BJ)": 4.65, "CCSD(T)": 4.6}], "agreement": {"margin": 0.05, "all methods": {"on_each_member's_sign": {"agree": 10, "disagree": 0}, "on_each_pair's_order": {"agree": 42, "disagree": 1, "too_close_to_tell": 2}}, "PBE0-D3(BJ) against ωB97M-V": {"on_each_member's_sign": {"agree": 10, "disagree": 0}, "on_each_pair's_order": {"agree": 42, "disagree": 0, "too_close_to_tell": 3}, "mean_difference": 0.075, "mean_absolute_difference_as_percent_of_the_mean_size": 1.9, "mean_absolute_difference_in_changes_between_members_as_percent_of_their_mean_size": 4.6}, "r²SCAN-D4 against ωB97M-V": {"on_each_member's_sign": {"agree": 10, "disagree": 0}, "on_each_pair's_order": {"agree": 42, "disagree": 0, "too_close_to_tell": 3}, "mean_difference": 0.071, "mean_absolute_difference_as_percent_of_the_mean_size": 2.4, "mean_absolute_difference_in_changes_between_members_as_percent_of_their_mean_size": 9.0}, "B2GP-PLYP-D3(BJ) against ωB97M-V": {"on_each_member's_sign": {"agree": 10, "disagree": 0}, "on_each_pair's_order": {"agree": 43, "disagree": 0, "too_close_to_tell": 2}, "mean_difference": 0.088, "mean_absolute_difference_as_percent_of_the_mean_size": 2.4, "mean_absolute_difference_in_changes_between_members_as_percent_of_their_mean_size": 6.4}, "CCSD(T) against ωB97M-V": {"on_each_member's_sign": {"agree": 9, "disagree": 0}, "on_each_pair's_order": {"agree": 35, "disagree": 0, "too_close_to_tell": 1}, "mean_difference": 0.00889, "mean_absolute_difference_as_percent_of_the_mean_size": 1.6, "mean_absolute_difference_in_changes_between_members_as_percent_of_their_mean_size": 7.1}}}]}